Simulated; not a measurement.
{"formula": "Sr4Al6O12S", "space_group": "I-43m", "property": "Pockels effect", "method": {"name": "r²SCAN perturbation theory for χ⁽²⁾, the Raman tensors, the Born charges and the vibrations at Γ, in a clamped cell at 0 K and at low optical frequency", "program": "The DFT code, with our own scripts for combining those by Veithen, Gonze and Ghosez's formula", "known_error": "In our tests on ten bulk crystals with gaps over 1.5 eV in r²SCAN, a main entry was typically 16% from the measured one and 0.6 to 1.3 times it, but three or four times off against films of AlN and GaN, and other entries were rougher."}, "notes": ["r is in Voigt's notation, with x, y and z along a, b and c. Symmetry gives the entries that aren't listed, and all change sign in the inverted crystal.", "Each largest value is over all polarisations of the light and directions of the field. The field's sense, which isn't given, is the one that makes r positive, and its parts' signs follow that.", "A field E changes the refractive index n by −n³rE/2.", "A direction in square brackets is a lattice vector's.", "The remaining notes are on the crystal's structure and ground state.", "The gap in r²SCAN is typically 20 to 30% too narrow, by our tests."], "structure": {"cell": {"a": 9.273}, "sites": [["Sr", "8c", 0.1848, 0.1848, 0.1848], ["Al", "12d", 0.25, 0.5, 0], ["O", "24g", 0.1521, 0.1521, 0.4474], ["S", "2a", 0, 0, 0]], "relaxed_in": "r²SCAN", "starting_structure": "a calculated one from the Materials Project"}, "values": {"largest_r_pm_per_V": 1.49, "largest_n3r_pm_per_V": 6.51, "largest_n3r_over_the_permittivity_along_the_field_pm_per_V": 0.7, "of_the_largest_r": {"light_polarised": "along [111]", "field": "along [111]", "electrons_part_pm_per_V": 0.48, "ions_part_pm_per_V": 1.01, "clamped_permittivity_along_the_field": 9.3, "vibrations_that_give_most": [{"frequency_cm-1": 194, "part_pm_per_V": 0.87, "kinetic_energy": "57% on S, 24% on Sr and 16% on O"}, {"frequency_cm-1": 63, "part_pm_per_V": 0.18, "kinetic_energy": "60% on O and 32% on Sr"}]}, "r_pm_per_V": {"r41": 1.29}, "electrons_parts_pm_per_V": {"r41": 0.41}, "ions_parts_pm_per_V": {"r41": 0.87}, "refractive_index": 1.636}, "ground_state": {"method": "r²SCAN", "program": "dft", "energy_above_hull_meV_per_atom": 9, "magnetic_order": "none"}, "notes_on_the_results": {"notes": ["The electrons' response keeps r²SCAN's own gap, which is about 3.8 eV on its k-mesh, though a mesh can miss the band edges. The cell is clamped, as above its acoustic resonances, so the part that a piezoelectric strain adds is left out.", "The product n³r is largest for about the same light and field as r.", "The ratio of n³r to the clamped permittivity along the field is largest for about the same light and field as r."]}, "run_times": {"this_property": ["r²SCAN DFPT Raman tensors and χ⁽²⁾ with their ground state (23 atoms, 2×2×2 k-mesh, 3×3×3 k-mesh for the density and further k-points of its own for the field's response): 37 s on 16 vCPUs (AMD EPYC).", "r²SCAN DFPT Γ-point phonons, permittivity and Born charges with their ground state (23 atoms, 3×3×3 k-mesh, further k-points of its own for the field's response): 53 s on 16 vCPUs (AMD EPYC).", "Together these used 24 vCPU-minutes."]}}